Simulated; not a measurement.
{"formula": "BiAlSbO6", "space_group": "P-31c", "property": "Bader charges", "method": {"name": "r²SCAN, with Bader's analysis of the density", "program": "our DFT code", "known_error": "In our tests on over 100 crystals, our DFT code's and VASP's mean charges of an element differed by 0.01 e in the median, and by about 0.3 e at most, in perchlorates, where our DFT code's match a calculation with all the electrons."}, "notes": ["A Bader charge is not an oxidation state: in a salt it's usually smaller, and in an alloy it also counts how the atoms share the space.", "Our own script averages the atoms' charges, and gives any maximum of the density on a bond between two like atoms of a non-metal or metalloid to those atoms.", "Electrons between the atoms, as in an electride, count as an atom's unless the density has a maximum there.", "The values leave out spin–orbit coupling.", "The remaining notes are on the crystal's structure and ground state.", "By the formula's charges, its Bi or Sb has a partly filled s shell, so in the real crystal those ions may split into two valences and open a gap. In our tests BaBiO₃, SrBiO₃ and BiO₂ were metals with one Bi site, but had gaps in lower forms with two."], "structure": {"cell": {"a": 5.117, "c": 9.436}, "sites": [["Bi", "2b", 0, 0, 0], ["Al", "2c", "1/3", "2/3", 0.25], ["Sb", "2d", "2/3", "1/3", 0.25], ["O", "12i", 0.0106, 0.368, 0.1392]], "relaxed_in": "r²SCAN", "starting_structure": "a calculated one from the Alexandria database"}, "values": {"mean_charges_e": {"Bi": 2.31, "Al": 2.59, "Sb": 3.07, "O": -1.33}, "mean_basin_volumes_Å3": {"Bi": 15.6, "Al": 3.2, "Sb": 8.9, "O": 13.2}}, "ground_state": {"method": "r²SCAN", "program": "our DFT code", "energy_above_hull_meV_per_atom": 70, "magnetic_order": "none"}, "run_times": {"this_property": ["Our DFT code, r²SCAN single point with Bader charges (18 atoms, 600 k-points): 13 s on 16 vCPUs (AMD EPYC)."]}}